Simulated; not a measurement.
{"formula": "Sn5AsSe4", "space_group": "I4/m", "property": "Bader charges", "method": {"name": "r²SCAN+rVV10, with Bader's analysis of the density", "program": "our DFT code", "known_error": "In our tests on over 100 crystals, our DFT code's and VASP's mean charges of an element differed by 0.01 e in the median, and by about 0.3 e at most, in perchlorates, where our DFT code's match a calculation with all the electrons."}, "notes": ["A Bader charge is not an oxidation state: in a salt it's usually smaller, and in an alloy it also counts how the atoms share the space.", "Our own script averages the atoms' charges, and gives any maximum of the density on a bond between two like atoms of a non-metal or metalloid to those atoms.", "Electrons between the atoms, as in an electride, count as an atom's unless the density has a maximum there.", "The values leave out spin–orbit coupling."], "values": {"mean_charges_e": {"Sn": 0.88, "As": -0.84, "Se": -0.89}, "mean_basin_volumes_Å3": {"Sn": 23.1, "As": 27.5, "Se": 29.2}}, "structure": {"cell": {"a": 9.389, "c": 5.896}, "sites": [["Sn", "2a", 0, 0, 0], ["Sn", "8h", 0.2102, 0.4019, 0], ["As", "2b", 0, 0, 0.5], ["Se", "8h", 0.1016, 0.702, 0]], "relaxed_in": "r²SCAN+rVV10", "starting_structure": "a calculated one from the Alexandria database"}, "ground_state": {"method": "r²SCAN+rVV10", "program": "our DFT code", "energy_above_hull_meV_per_atom": 50, "magnetic_order": "none"}, "run_times": {"this_property": ["Our DFT code, r²SCAN+rVV10 single point with Bader charges (10 atoms, 360 k-points): 13 s on 16 vCPUs (AMD EPYC)."]}}